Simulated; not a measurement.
{"formula": "KYb(CO3)2", "space_group": "C2/c", "property": "phonon spectrum", "method": {"name": "harmonic phonons by finite displacements in r²SCAN", "program": "The DFT code for the forces and phonopy 4.13 for the interpolation, with our own scripts for the force constants and sums", "known_error": "Our tests against measurement had no spectrum whose electrons changed their state."}, "notes": ["Wavevectors q are in the reciprocal axes of the conventional cell. After ≡ comes the shortest equivalent one.", "The values leave out spin–orbit coupling.", "The remaining notes are on the crystal's structure and ground state.", "r²SCAN binds trivalent Yb too weakly, by about 0.6 eV for each Yb atom beyond its usual error, and divalent YbCl₂ by 0.4, in our tests against measurement. It also puts Yb's filled 4f levels too high, which narrows the gap of a compound of divalent Yb or closes it.", "Beside the open 4f shell of trivalent Ce, Eu or Yb, the gap in r²SCAN usually opens at the 4f levels, and was 4 to 8 times too narrow in our tests on five oxides.", "r²SCAN can choose the wrong magnetic order, or give one to a crystal that really has none."], "caution": "Some of these results are doubtful; see the notes after them.", "values": {"has_imaginary_modes": null, "highest_frequency_cm-1": null, "mean_frequency_cm-1": null, "zero_point_energy_meV_per_atom": null, "vibrational_entropy_J_per_K_mol_atoms": null, "isochoric_heat_capacity_J_per_K_mol_atoms": null}, "structure": {"cell": {"a": 8.372, "b": 9.444, "c": 6.835, "beta": 110.31}, "sites": [["K", "4e", 0, 0.1235, 0.25], ["Yb", "4e", 0, 0.5926, 0.25], ["C", "8f", 0.232, 0.3763, 0.2538], ["O", "8f", 0.0836, 0.3836, 0.104], ["O", "8f", 0.1727, 0.2302, 0.727], ["O", "8f", 0.2309, 0.0196, 0.6184]], "relaxed_in": "r²SCAN", "starting_structure": "a calculated one from the Materials Project"}, "ground_state": {"method": "r²SCAN", "program": "dft", "energy_above_hull_meV_per_atom": 0, "magnetic_order": "ferromagnetic", "kind_of_order_is_decided_in_this_method": false}, "notes_on_the_results": {"notes": ["The spectrum isn't settled, since shifts of the atoms by about 0.003 Å changed the energy or the moments by more than harmonic forces allow.", "So the following numbers, which the forces give all the same, don't count as values. They may be far off, and show neither that the crystal is stable nor that it would distort. They were found by frozen waves at 6 distinct wavevectors, interpolated by phonopy from a superlattice that is at least 12 Å across. The lowest mode is 32 cm⁻¹ at q = (1/2, 1/2, 0).", "At Γ the optical modes are at 71, 74, 81, 88, 109, 110, 118, 119, 127, 127, 130, 137, 139, 157, 158, 159, 168, 180, 189, 192, 200, 208, 222, 227, 230, 233, 249, 258, 259, 279, 287, 350, 350, 654, 659, 663, 668, 738, 740, 747, 755, 845, 846, 846, 849, 1092, 1094, 1099, 1106, 1348, 1391, 1396, 1400, 1526, 1533, 1538 and 1539 cm⁻¹. That is without the field of a longitudinal wave, with which the highest is 1653 cm⁻¹. No mode elsewhere is higher.", "On the zone's boundary, where a wave doubles the cell, the lowest mode at each point is 32 cm⁻¹ at q = (1/2, 1/2, 0), 42 cm⁻¹ at q = (1, 0, 0) ≡ (0, 1, 0), 45 cm⁻¹ at q = (0, 0, 1/2), 51 cm⁻¹ at q = (1/2, 1/2, 1/2) and 70 cm⁻¹ at q = (1, 0, 1/2). The softest has 65% of its kinetic energy on Yb and 28% on O.", "With every imaginary mode taken as a real one of the same size, the sums over the zone give a mean frequency of 524 cm⁻¹, a zero-point energy of 97.5 meV per atom, and at 298 K an entropy of 20.5 and a heat capacity of 16.2 J/(K·mol of atoms). The lowest gap in the spectrum runs from 361 to 654 cm⁻¹.", "The remaining notes are on the crystal's structure and ground state.", "The magnetic order is undecided, since the lowest states are too close to rank with confidence."]}, "run_times": {"this_property": ["r²SCAN single point, 60 runs (spin-polarised): from 78 s (20 atoms, 288 k-points) to 37 min (40 atoms, 144 k-points) on 16 vCPUs (AMD EPYC), summing to 14 h.", "r²SCAN single point, 79 runs (spin-polarised): from 9.4 min to 65 min (both of those: 40 atoms, 144 k-points) on 32 vCPUs, summing to 34 h.", "r²SCAN single point, with its SCF unconverged, 130 runs (40 atoms, 144 k-points, spin-polarised): 19 to 77 min each on 16 vCPUs (AMD EPYC), summing to 65 h.", "PBEsol+U single point, 4 runs (20 atoms, spin-polarised): from 10 s (3×3×3 k-mesh, light settings) to 32 s (45 k-points) on 4 vCPUs (AMD EPYC), summing to 78 s.", "PBEsol+U single point (20 atoms, 160 k-points, spin-polarised): 29 s on 16 vCPUs (AMD EPYC).", "PBEsol+U search for the lowest filling of the orbitals, 2 runs (20 atoms, 12 k-points, spin-polarised, light settings): 13 s to 1.8 min each on 4 vCPUs (AMD EPYC).", "PBEsol+U relaxation (20 atoms, 84 k-points, spin-polarised, 10 steps): 1.9 min on 16 vCPUs (AMD EPYC).", "PBEsol+U single point with band energies, 2 runs (20 atoms, 160 k-points, spin-polarised): 28 s (bands at 25 k-points) and 34 s (bands at 90 k-points) on 16 vCPUs (AMD EPYC).", "PBEsol+U DFPT permittivity and Born charges with their ground state (20 atoms, 100 k-points, spin-polarised): 8.7 min on 16 vCPUs (AMD EPYC).", "phonopy, phonon spectrum and thermal properties from given force constants (20 atoms): 7 s on 4 vCPUs (AMD EPYC).", "Together these used 2357 vCPU-hours."]}}